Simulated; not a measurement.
{"material": "amorphous SiO₂/largely crystalline HfO₂ with an oxide layer of 75% Na and 25% Ti", "family": "dipole layers between amorphous silica and largely crystalline hafnia", "design": {"dopant": "Ti", "codopant": "Na", "share": 75}, "added_cations_1e14_per_cm2": {"Na": 5.44, "Ti": 1.81}, "method": "Learned potentials made this structure. NEP89 quenched the two films, and PET-MAD relaxed them, and then, with every mass set to 25 u, melted the middle of the stack at 5000 K, held it at 3200 K for 4.5 ps, cooled it to 1400 K in 9 ps and then to 100 K, and relaxed it. r²SCAN at 500 eV (PAW, Γ point, dipole correction) then relaxed it for up to 12 steps, towards 0.12 eV/Å. Atoms tagged 0 stayed where the potentials put them, and those tagged 2 moved as one body. The undoped stacks' and crystalline oxides' values were calculated beforehand in the DFT code, with the same PAW files. A threshold shift is the vacuum step of a blank, which is the same stack with a layer of HfO₂, less this stack's.", "check_against_measurements": "This method missed its check: for six elements, differences between mean shifts were 0.32 V off, where 0.25 was allowed and predicting no change gives 0.44. That supports a large change's direction, and not its size. The other quantities are unchecked. No measured shift was compared for Na. Measured with Ti alone, in other stacks: about +0.25 V for 1 nm of its oxide (Maeng et al., Applied Physics Letters 96, 082905, 2010).", "limits": "There is no silicon channel, gate metal or fixed charge, and the layer was put at the interface by hand. The potentials have no explicit long-range electrostatics. PET-MAD's energies favour large dipoles more than r²SCAN's do, so it probably exaggerates differences between layers. The slab's free faces can set its gap. The melt's height is fixed by an assumed volume for each oxide, which the added thickness mostly repeats.", "note": "This is one small glass. Its step scatters from glass to glass by 0.6 to 1.2 V, depending on the layer, so only the mean of many is a prediction. A state's shares are as the DFT code divides it among the atoms, and another division would give other shares.", "zero_of_the_shifts": "The blank only adds HfO₂ to HfO₂, which should shift nothing, yet its vacuum step lies 0.26 ± 0.05 V from that of the stack with no layer, for an unknown cause. So the zero of these shifts is unsure by about that much, and those from the blank were mostly more negative than the measured ones.", "threshold_shift_of_all_cells_V": {"mean": -1.309, "standard_error": 0.075, "cells": 128, "mean_from_the_stack_with_no_layer": -1.045}, "r2SCAN": {"vacuum_step_hafnia_less_silica_eV": 0.413, "slab_gap_eV": 3.141, "highest_filled_state_shares": {"O": 0.93, "Si": 0.0, "Hf": 0.04, "Na": 0.01, "Ti": 0.02}, "lowest_empty_state_shares": {"O": 0.53, "Si": 0.45, "Hf": 0.0, "Na": 0.02, "Ti": 0.0}, "threshold_shift_V": -1.802, "largest_force_left_eV_per_angstrom": 0.091, "dopants": {"Na": {"effective_coordination_number": 3.61, "oxygen_bond_angstrom": 2.329, "share_of_its_oxygens_on_Si": 0.6, "share_of_its_oxygens_on_Hf": 0.55}, "Ti": {"effective_coordination_number": 4.27, "oxygen_bond_angstrom": 1.856, "share_of_its_oxygens_on_Si": 0.25, "share_of_its_oxygens_on_Hf": 0.62}}, "Si_O_Si_bridges": 44, "oxygens_on_one_Si": 8, "O_O_bonds": 0}, "structure_from_the_learned_potentials": {"cell_angstrom": [10.5, 10.5, 28.0], "elements": "O O O Si O O Si Si O O O O O O Si O O Si Si O O O Si O O Si Si Si Si O O O Si Si O O O O O O O O O Si O Si O O O O O O Si Si Si O Si O Si O Si O O Si O Si Si O O O O O O O Hf O O O Hf O O O Hf O O O O Hf Hf Hf O Hf Hf Hf O Hf Hf O Hf O Hf Hf O O O Hf Hf O O O O O Hf O O O Hf O O O Hf Hf O Hf O Hf Hf O O O O O O O O O Hf O O O O O O O Na O Na Na O O O O Na Ti Na O O Na Ti", "tags": "001010111011001110000110000011110101011110001100110011000111111100001100212122211211121222112121112111212212211112122212222121111112221122221212111111111111111", "positions_angstrom": [[1.993, 1.491, 8.705], [4.124, 2.274, 7.308], [2.631, 1.628, 11.492], [9.264, 4.665, 5.784], [8.284, 0.189, 10.393], [5.684, 2.677, 5.276], [4.639, 9.221, 9.22], [3.122, 3.188, 11.224], [8.765, 0.653, 16.47], [8.797, 4.752, 7.338], [9.151, 0.143, 13.799], [0.856, 5.752, 9.581], [2.145, 7.383, 7.768], [10.11, 0.345, 8.46], [5.942, 4.002, 12.57], [9.74, 9.324, 11.825], [3.411, 3.465, 9.627], [0.971, 0.713, 7.697], [4.201, 2.12, 5.702], [4.209, 0.537, 5.34], [8.827, 8.846, 5.793], [6.044, 3.337, 14.022], [8.628, 0.183, 8.919], [0.707, 1.694, 6.415], [6.186, 9.282, 5.773], [2.077, 8.446, 6.535], [9.853, 7.606, 6.103], [4.667, 9.713, 6.161], [6.89, 2.752, 15.25], [1.811, 9.515, 12.029], [7.289, 3.594, 11.709], [6.749, 4.76, 8.93], [0.854, 7.152, 8.733], [8.762, 3.216, 11.164], [7.365, 2.613, 7.407], [4.53, 3.429, 11.942], [4.688, 10.034, 7.749], [3.319, 9.937, 9.946], [7.105, 10.494, 12.477], [0.742, 8.357, 9.828], [4.379, 10.323, 12.342], [10.065, 7.369, 7.729], [2.804, 2.816, 5.129], [7.881, 3.848, 8.325], [5.84, 9.651, 10.28], [9.254, 1.187, 15.034], [1.689, 9.894, 7.14], [1.978, 3.761, 7.406], [9.878, 4.445, 11.516], [5.961, 8.148, 12.563], [3.549, 8.567, 5.86], [7.71, 10.076, 7.796], [3.043, 0.002, 11.431], [0.715, 5.362, 11.175], [2.926, 2.761, 8.275], [8.186, 3.61, 5.11], [1.425, 3.113, 6.021], [4.68, 7.656, 9.095], [8.736, 0.203, 12.141], [0.327, 1.525, 15.254], [5.832, 9.607, 11.927], [9.271, 1.834, 11.9], [8.404, 2.534, 14.638], [0.595, 8.525, 11.443], [9.304, 6.249, 5.367], [7.235, 2.443, 5.785], [7.643, 9.903, 6.186], [7.726, 0.898, 5.494], [8.758, 3.045, 9.524], [1.957, 4.337, 11.638], [0.268, 4.088, 5.45], [0.856, 7.983, 5.552], [8.288, 4.89, 22.837], [9.02, 8.292, 19.138], [1.744, 3.138, 22.461], [5.547, 8.244, 15.258], [8.285, 1.391, 22.833], [0.272, 10.139, 21.076], [9.658, 8.388, 21.362], [4.46, 3.105, 17.339], [6.548, 6.898, 17.685], [0.27, 3.14, 21.074], [5.217, 8.36, 17.217], [10.438, 8.176, 15.384], [9.474, 4.908, 19.181], [2.995, 10.146, 20.878], [4.185, 8.388, 19.163], [1.744, 10.139, 22.463], [1.744, 6.637, 22.457], [6.995, 6.638, 22.465], [6.659, 9.714, 17.712], [2.911, 3.125, 18.717], [4.41, 8.39, 21.359], [2.764, 10.09, 18.697], [3.038, 8.391, 22.829], [8.271, 10.338, 18.734], [8.116, 6.478, 18.806], [10.139, 10.132, 18.147], [6.991, 3.138, 22.462], [6.889, 4.769, 18.912], [8.133, 3.188, 18.668], [0.362, 4.794, 17.462], [0.595, 1.39, 22.889], [0.189, 5.202, 15.245], [3.038, 4.888, 22.827], [9.658, 1.389, 21.362], [0.27, 1.462, 17.382], [5.847, 8.392, 22.89], [5.52, 3.138, 21.071], [1.645, 9.865, 16.894], [6.953, 1.549, 18.746], [1.622, 3.214, 17.097], [5.408, 1.217, 17.519], [2.997, 6.64, 20.873], [5.831, 5.593, 12.635], [5.523, 6.64, 21.075], [4.406, 1.388, 21.362], [0.597, 4.891, 22.887], [1.628, 8.36, 19.057], [8.246, 10.139, 20.878], [6.993, 10.139, 22.461], [9.656, 4.889, 21.362], [8.288, 8.389, 22.835], [5.467, 5.009, 17.379], [0.597, 8.386, 22.888], [2.777, 6.603, 18.8], [0.355, 8.413, 17.444], [4.172, 1.324, 19.231], [1.416, 6.59, 17.23], [9.422, 1.591, 19.245], [6.975, 3.632, 16.635], [8.245, 6.639, 20.879], [0.273, 6.638, 21.068], [5.846, 4.889, 22.886], [4.018, 6.603, 17.198], [1.682, 4.826, 19.03], [4.409, 4.888, 21.357], [5.844, 1.388, 22.888], [2.991, 3.134, 20.874], [3.037, 1.39, 22.837], [4.197, 4.927, 19.173], [8.242, 3.142, 20.877], [1.715, 1.363, 18.825], [5.524, 10.14, 21.069], [1.218, 9.958, 14.564], [9.582, 3.181, 17.264], [0.068, 3.427, 13.883], [4.853, 5.691, 8.219], [5.441, 5.598, 15.35], [0.676, 6.877, 11.93], [6.171, 1.358, 15.651], [7.948, 6.696, 14.415], [6.174, 6.699, 10.647], [6.126, 6.796, 14.171], [7.034, 9.878, 14.836], [4.158, 10.178, 17.173], [9.308, 6.481, 17.123], [2.76, 5.996, 15.391], [9.553, 6.616, 15.281]]}, "structure_after_r2SCAN": {"cell_angstrom": [10.5, 10.5, 28.0], "elements": "O O O Si O O Si Si O O O O O O Si O O Si Si O O O Si O O Si Si Si Si O O O Si Si O O O O O O O O O Si O Si O O O O O O Si Si Si O Si O Si O Si O O Si O Si Si O O O O O O O Hf O O O Hf O O O Hf O O O O Hf Hf Hf O Hf Hf Hf O Hf Hf O Hf O Hf Hf O O O Hf Hf O O O O O Hf O O O Hf O O O Hf Hf O Hf O Hf Hf O O O O O O O O O Hf O O O O O O O Na O Na Na O O O O Na Ti Na O O Na Ti", "tags": "001010111011001110000110000011110101011110001100110011000111111100001100212122211211121222112121112111212212211112122212222121111112221122221212111111111111111", "positions_angstrom": [[1.993, 1.491, 8.705], [4.124, 2.274, 7.308], [2.729, 1.652, 11.468], [9.264, 4.665, 5.784], [8.336, 0.082, 10.388], [5.684, 2.677, 5.276], [4.679, 9.252, 9.217], [3.204, 3.216, 11.208], [9.01, 0.968, 16.328], [8.797, 4.752, 7.338], [9.258, 0.22, 13.726], [0.889, 5.748, 9.557], [2.145, 7.383, 7.768], [10.11, 0.345, 8.46], [6.081, 4.082, 12.419], [9.792, 9.3, 11.822], [3.446, 3.486, 9.599], [0.971, 0.713, 7.697], [4.201, 2.12, 5.702], [4.209, 0.537, 5.34], [8.827, 8.846, 5.793], [6.231, 3.487, 13.887], [8.636, 0.163, 8.915], [0.707, 1.694, 6.415], [6.186, 9.282, 5.773], [2.077, 8.446, 6.535], [9.853, 7.606, 6.103], [4.667, 9.713, 6.161], [7.185, 2.916, 15.032], [1.869, 9.532, 11.997], [7.367, 3.528, 11.563], [6.756, 4.758, 8.939], [0.854, 7.152, 8.733], [8.862, 3.19, 11.09], [7.365, 2.613, 7.407], [4.617, 3.512, 11.884], [4.688, 10.034, 7.749], [3.34, 9.937, 9.924], [7.174, 10.552, 12.452], [0.758, 8.358, 9.819], [4.439, 10.32, 12.31], [10.065, 7.369, 7.729], [2.804, 2.816, 5.129], [7.881, 3.848, 8.325], [5.873, 9.809, 10.206], [9.495, 1.354, 14.849], [1.689, 9.894, 7.14], [1.978, 3.761, 7.406], [9.951, 4.432, 11.457], [6.09, 8.176, 12.324], [3.549, 8.567, 5.86], [7.71, 10.076, 7.796], [3.103, 0.013, 11.406], [0.772, 5.366, 11.153], [2.926, 2.761, 8.275], [8.186, 3.61, 5.11], [1.425, 3.113, 6.021], [4.765, 7.689, 9.102], [8.814, 0.208, 12.098], [0.587, 1.633, 14.997], [5.916, 9.681, 11.851], [9.39, 1.798, 11.755], [8.689, 2.712, 14.38], [0.647, 8.526, 11.44], [9.304, 6.249, 5.367], [7.235, 2.443, 5.785], [7.643, 9.903, 6.186], [7.726, 0.898, 5.494], [8.834, 3.048, 9.447], [2.027, 4.354, 11.61], [0.268, 4.088, 5.45], [0.856, 7.983, 5.552], [8.674, 5.118, 22.54], [9.432, 8.512, 18.808], [2.13, 3.365, 22.164], [5.859, 8.393, 14.991], [8.671, 1.618, 22.535], [0.658, 10.366, 20.778], [10.044, 8.615, 21.065], [4.821, 3.309, 17.073], [6.909, 7.111, 17.421], [0.656, 3.367, 20.776], [5.566, 8.554, 16.955], [10.739, 8.394, 15.121], [9.85, 5.138, 18.887], [3.381, 10.373, 20.58], [4.547, 8.594, 18.872], [2.13, 10.366, 22.166], [2.13, 6.864, 22.16], [7.381, 6.865, 22.168], [7.042, 9.905, 17.417], [3.275, 3.336, 18.423], [4.796, 8.618, 21.062], [3.124, 10.273, 18.409], [3.424, 8.618, 22.532], [8.667, 10.558, 18.406], [8.489, 6.698, 18.518], [10.538, 10.373, 17.781], [7.377, 3.365, 22.164], [7.269, 4.99, 18.644], [8.496, 3.404, 18.391], [0.724, 5.034, 17.177], [0.981, 1.616, 22.592], [0.558, 5.44, 14.956], [3.424, 5.115, 22.53], [10.044, 1.616, 21.064], [0.611, 1.748, 17.131], [6.233, 8.619, 22.592], [5.906, 3.364, 20.774], [2.094, 9.921, 16.623], [7.331, 1.751, 18.517], [1.973, 3.44, 16.79], [5.783, 1.413, 17.3], [3.383, 6.867, 20.576], [6.057, 5.668, 12.405], [5.909, 6.867, 20.778], [4.792, 1.615, 21.064], [0.983, 5.118, 22.59], [1.968, 8.557, 18.825], [8.632, 10.366, 20.581], [7.379, 10.366, 22.164], [10.042, 5.116, 21.065], [8.674, 8.616, 22.538], [5.827, 5.215, 17.145], [0.983, 8.613, 22.591], [3.134, 6.817, 18.522], [0.712, 8.595, 17.196], [4.533, 1.549, 18.955], [1.783, 6.806, 16.948], [9.825, 1.829, 18.933], [7.316, 3.804, 16.399], [8.631, 6.866, 20.582], [0.659, 6.865, 20.77], [6.232, 5.116, 22.589], [4.38, 6.807, 16.928], [2.052, 5.036, 18.737], [4.795, 5.116, 21.06], [6.23, 1.615, 22.591], [3.377, 3.361, 20.577], [3.423, 1.617, 22.54], [4.57, 5.148, 18.888], [8.628, 3.369, 20.58], [2.1, 1.567, 18.495], [5.91, 10.367, 20.772], [1.628, 10.127, 14.428], [9.932, 3.445, 16.955], [0.41, 3.576, 13.796], [4.752, 5.608, 8.47], [5.755, 5.753, 15.107], [0.739, 6.874, 11.908], [6.499, 1.512, 15.417], [8.262, 6.871, 14.123], [6.426, 6.767, 10.479], [6.426, 6.935, 13.928], [7.338, 10.018, 14.8], [4.548, 10.386, 16.919], [9.651, 6.667, 16.818], [3.14, 6.213, 15.108], [9.89, 6.828, 14.978]]}, "run_times": ["melt and quench of 2 cells with the learned potential PET-MAD, 64 runs (159 atoms): 2,550 to 6,234 s each on 4 vCPUs (AMD EPYC, Intel Xeon).", "r²SCAN relaxation, 128 runs (159 atoms): 99 to 938 s each on 16 vCPUs (AMD EPYC, Intel Xeon).", "HSE06 single point, 4 runs (159 atoms): 542 to 815 s each on 16 vCPUs (AMD EPYC, Intel Xeon)."]}